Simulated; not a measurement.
{"material": "amorphous SiO₂/largely crystalline HfO₂ with an oxide layer of 50% La and 50% Y", "family": "dipole layers between amorphous silica and largely crystalline hafnia", "design": {"dopant": "Y", "codopant": "La", "share": 50}, "added_cations_1e14_per_cm2": {"La": 3.63, "Y": 3.63}, "method": "Learned potentials made this structure. NEP89 quenched the two films, and PET-MAD relaxed them, and then, with every mass set to 25 u, melted the middle of the stack at 5000 K, held it at 3200 K for 4.5 ps, cooled it to 1400 K in 9 ps and then to 100 K, and relaxed it. r²SCAN at 500 eV (PAW, Γ point, dipole correction) then relaxed it for up to 12 steps, towards 0.12 eV/Å. Atoms tagged 0 stayed where the potentials put them, and those tagged 2 moved as one body. The undoped stacks' and crystalline oxides' values were calculated beforehand in the DFT code, with the same PAW files. A threshold shift is the vacuum step of a blank, which is the same stack with a layer of HfO₂, less this stack's.", "check_against_measurements": "This method missed its check: for six elements, differences between mean shifts were 0.32 V off, where 0.25 was allowed and predicting no change gives 0.44. That supports a large change's direction, and not its size. The other quantities are unchecked. Measured with Y alone, in other stacks: −0.14 V for 0.1 nm of its oxide, and −0.22 V for 0.7 nm (Zheng et al., IEEE Transactions on Electron Devices, 2022).", "limits": "There is no silicon channel, gate metal or fixed charge, and the layer was put at the interface by hand. The potentials have no explicit long-range electrostatics. PET-MAD's energies favour large dipoles more than r²SCAN's do, so it probably exaggerates differences between layers. The slab's free faces can set its gap. The melt's height is fixed by an assumed volume for each oxide, which the added thickness mostly repeats.", "note": "This is one small glass. Its step scatters from glass to glass by 0.6 to 1.2 V, depending on the layer, so only the mean of many is a prediction. A state's shares are as the DFT code divides it among the atoms, and another division would give other shares.", "zero_of_the_shifts": "The blank only adds HfO₂ to HfO₂, which should shift nothing, yet its vacuum step lies 0.26 ± 0.05 V from that of the stack with no layer, for an unknown cause. So the zero of these shifts is unsure by about that much, and those from the blank were mostly more negative than the measured ones.", "threshold_shift_of_all_cells_V": {"mean": -0.47, "standard_error": 0.073, "cells": 127, "mean_from_the_stack_with_no_layer": -0.209}, "r2SCAN": {"vacuum_step_hafnia_less_silica_eV": -0.673, "slab_gap_eV": 4.143, "highest_filled_state_shares": {"O": 0.96, "Si": 0.0, "Hf": 0.04, "Y": 0.0, "La": 0.0}, "lowest_empty_state_shares": {"O": 0.42, "Si": 0.0, "Hf": 0.49, "Y": 0.01, "La": 0.08}, "threshold_shift_V": -0.666, "largest_force_left_eV_per_angstrom": 0.065, "dopants": {"La": {"effective_coordination_number": 4.8, "oxygen_bond_angstrom": 2.398, "share_of_its_oxygens_on_Si": 0.45, "share_of_its_oxygens_on_Hf": 0.6}, "Y": {"effective_coordination_number": 5.13, "oxygen_bond_angstrom": 2.246, "share_of_its_oxygens_on_Si": 0.45, "share_of_its_oxygens_on_Hf": 0.59}}, "Si_O_Si_bridges": 41, "oxygens_on_one_Si": 14, "O_O_bonds": 0}, "structure_from_the_learned_potentials": {"cell_angstrom": [10.5, 10.5, 30.0], "elements": "O Si O O O O Si O O O Si O O O Si O O Si O Si O Si O O O Si O Si Si O Si Si O O O O Si O O O O O Si O O O O O Si Si Si Si O O O O O O O O Si O O Si Si Si O O Si O Si O Hf O O O Hf Hf Hf O O O Hf Hf O O O Hf Hf O O Hf O O O O Hf O O Hf Hf Hf O O O O O O Hf O Hf O O O O O Hf O Hf Hf O Hf O Hf O O O O O O Hf O Hf O O O O O Hf Hf O O O O Y La O Y La O O O O La O O O O O Y Y O O La", "tags": "10101111011001011011101010001011110111000010000100101010010000010110110022222221112212211212111112211222112221112121212121212121221122121211121111111111111111111111", "positions_angstrom": [[5.593, 10.091, 12.829], [9.276, 6.598, 9.044], [1.524, 10.211, 10.657], [2.996, 5.014, 5.327], [7.576, 1.335, 11.605], [7.438, 8.345, 12.807], [7.806, 6.82, 13.401], [9.476, 0.232, 10.292], [1.563, 6.036, 7.058], [9.04, 6.407, 10.622], [0.253, 0.555, 11.284], [9.256, 2.443, 7.611], [2.486, 1.594, 9.051], [5.142, 7.966, 11.348], [8.118, 1.306, 7.5], [0.693, 2.137, 11.154], [4.314, 4.987, 12.457], [5.619, 5.34, 8.598], [3.863, 0.812, 11.254], [2.874, 0.411, 10.064], [8.968, 3.383, 10.658], [3.418, 9.474, 7.581], [8.671, 2.926, 13.319], [8.483, 7.932, 8.525], [2.996, 9.617, 13.081], [4.455, 5.193, 6.03], [5.246, 6.572, 5.667], [1.819, 4.564, 6.394], [6.276, 8.976, 11.788], [4.248, 5.209, 7.687], [4.078, 0.332, 12.81], [0.1, 3.489, 10.495], [7.623, 6.954, 14.983], [0.504, 4.837, 11.334], [0.328, 7.123, 8.99], [6.749, 5.922, 12.599], [6.401, 4.209, 18.467], [4.06, 1.605, 13.75], [0.644, 3.569, 8.898], [4.739, 2.2, 7.744], [10.146, 8.079, 6.616], [4.772, 8.794, 7.005], [10.249, 6.242, 11.738], [6.522, 4.073, 8.078], [7.016, 1.912, 6.466], [3.622, 9.763, 9.183], [6.17, 6.789, 8.125], [7.011, 9.632, 10.502], [5.922, 2.996, 6.988], [5.887, 7.631, 6.752], [7.853, 0.494, 10.272], [8.675, 8.676, 7.1], [0.077, 0.223, 12.844], [8.685, 10.321, 7.148], [10.002, 5.889, 18.57], [0.257, 4.085, 6.291], [2.465, 3.141, 6.915], [9.348, 6.344, 13.115], [2.119, 8.528, 7.434], [7.323, 1.287, 8.915], [10.026, 3.853, 7.744], [3.101, 0.407, 6.848], [5.366, 3.873, 5.728], [5.767, 4.984, 11.739], [0.922, 7.451, 7.497], [7.971, 2.883, 11.893], [6.517, 3.576, 11.737], [9.201, 5.213, 8.145], [3.628, 5.394, 13.894], [5.442, 5.358, 10.188], [3.167, 1.871, 7.596], [7.318, 8.254, 6.262], [9.687, 2.439, 23.144], [8.332, 9.443, 24.604], [3.081, 5.939, 24.614], [8.331, 5.938, 24.606], [9.699, 5.938, 23.137], [7.03, 4.186, 24.243], [9.699, 9.44, 23.135], [9.628, 5.834, 21.091], [7.208, 0.738, 19.409], [5.13, 8.049, 16.34], [1.785, 7.689, 24.244], [7.036, 7.69, 24.235], [3.976, 6.086, 20.977], [8.273, 0.703, 22.654], [5.882, 2.441, 24.672], [3.835, 9.366, 17.028], [9.735, 7.509, 20.052], [3.023, 4.181, 22.663], [1.33, 7.235, 19.839], [1.777, 0.691, 24.251], [4.051, 0.156, 18.528], [4.496, 9.413, 20.979], [9.967, 2.378, 20.966], [4.145, 2.431, 20.956], [1.301, 4.64, 15.782], [0.629, 2.439, 24.673], [5.552, 4.187, 22.859], [8.073, 2.002, 18.249], [3.399, 4.243, 20.451], [4.447, 5.939, 23.141], [0.303, 4.187, 22.861], [5.891, 5.944, 24.664], [6.69, 5.572, 17.628], [7.884, 7.697, 19.482], [3.036, 7.691, 22.66], [5.551, 0.693, 22.859], [4.435, 2.44, 23.151], [2.482, 3.006, 16.75], [3.041, 7.906, 20.523], [9.887, 3.122, 18.235], [5.892, 9.438, 24.665], [3.182, 6.944, 13.752], [5.562, 7.691, 22.848], [8.343, 1.095, 16.421], [7.03, 0.692, 24.243], [1.778, 1.526, 19.38], [4.446, 9.441, 23.143], [3.427, 0.628, 20.297], [3.073, 2.442, 24.632], [10.053, 4.24, 19.931], [8.274, 4.18, 22.655], [9.497, 9.911, 16.972], [0.64, 5.943, 24.668], [2.455, 5.566, 17.198], [3.081, 9.442, 24.615], [9.868, 0.629, 18.639], [0.303, 0.694, 22.86], [3.022, 0.703, 22.665], [0.932, 2.027, 17.493], [9.626, 9.432, 20.956], [1.778, 4.186, 24.25], [8.324, 2.441, 24.623], [2.054, 8.601, 16.416], [0.314, 7.69, 22.851], [7.664, 3.804, 19.404], [8.287, 7.691, 22.65], [0.249, 0.591, 20.444], [1.365, 7.157, 17.731], [7.8, 8.873, 17.044], [0.639, 9.436, 24.667], [0.686, 0.538, 16.243], [0.069, 3.123, 15.757], [9.724, 1.499, 14.541], [4.504, 2.436, 15.769], [1.544, 4.271, 19.923], [8.469, 6.789, 17.136], [0.9, 8.61, 14.237], [4.563, 4.996, 15.173], [0.878, 7.371, 11.979], [4.844, 0.138, 15.891], [2.254, 4.534, 14.098], [7.038, 9.472, 20.619], [10.209, 8.369, 18.076], [9.455, 9.522, 14.986], [4.828, 4.422, 18.92], [3.489, 7.764, 18.507], [6.403, 2.934, 17.41], [4.598, 6.135, 17.099], [3.089, 7.832, 11.794], [1.905, 9.772, 20.607], [0.283, 6.432, 15.997], [6.713, 9.343, 15.137]]}, "structure_after_r2SCAN": {"cell_angstrom": [10.5, 10.5, 30.0], "elements": "O Si O O O O Si O O O Si O O O Si O O Si O Si O Si O O O Si O Si Si O Si Si O O O O Si O O O O O Si O O O O O Si Si Si Si O O O O O O O O Si O O Si Si Si O O Si O Si O Hf O O O Hf Hf Hf O O O Hf Hf O O O Hf Hf O O Hf O O O O Hf O O Hf Hf Hf O O O O O O Hf O Hf O O O O O Hf O Hf Hf O Hf O Hf O O O O O O Hf O Hf O O O O O Hf Hf O O O O Y La O Y La O O O O La O O O O O Y Y O O La", "tags": "10101111011001011011101010001011110111000010000100101010010000010110110022222221112212211212111112211222112221112121212121212121221122121211121111111111111111111111", "positions_angstrom": [[5.536, 10.077, 12.752], [9.276, 6.598, 9.044], [1.487, 10.201, 10.617], [2.996, 5.014, 5.327], [7.618, 1.29, 11.602], [7.319, 8.26, 12.726], [7.687, 6.75, 13.343], [9.453, 0.18, 10.213], [1.563, 6.036, 7.058], [9.003, 6.398, 10.606], [0.201, 0.523, 11.23], [9.256, 2.443, 7.611], [2.486, 1.594, 9.051], [5.044, 7.957, 11.268], [8.118, 1.306, 7.5], [0.617, 2.111, 11.135], [4.22, 4.879, 12.416], [5.619, 5.34, 8.598], [3.821, 0.832, 11.23], [2.848, 0.398, 10.052], [8.912, 3.369, 10.587], [3.418, 9.474, 7.581], [8.566, 3.003, 13.255], [8.483, 7.932, 8.525], [2.94, 9.609, 13.032], [4.455, 5.193, 6.03], [5.246, 6.572, 5.667], [1.819, 4.564, 6.394], [6.193, 8.945, 11.713], [4.248, 5.209, 7.687], [4.019, 0.323, 12.774], [0.049, 3.472, 10.48], [7.431, 6.867, 14.912], [0.432, 4.809, 11.342], [0.328, 7.123, 8.99], [6.678, 5.802, 12.543], [6.161, 4.127, 18.406], [4.009, 1.607, 13.696], [0.644, 3.569, 8.898], [4.739, 2.2, 7.744], [10.146, 8.079, 6.616], [4.772, 8.794, 7.005], [10.182, 6.214, 11.744], [6.522, 4.073, 8.078], [7.016, 1.912, 6.466], [3.622, 9.763, 9.183], [6.17, 6.789, 8.125], [6.965, 9.612, 10.456], [5.922, 2.996, 6.988], [5.887, 7.631, 6.752], [7.836, 0.456, 10.251], [8.675, 8.676, 7.1], [-0.037, 0.176, 12.779], [8.685, 10.321, 7.148], [9.748, 5.822, 18.459], [0.257, 4.085, 6.291], [2.465, 3.141, 6.915], [9.254, 6.33, 13.094], [2.119, 8.528, 7.434], [7.323, 1.287, 8.915], [10.026, 3.853, 7.744], [3.101, 0.407, 6.848], [5.366, 3.873, 5.728], [5.669, 4.887, 11.699], [0.922, 7.451, 7.497], [7.907, 2.876, 11.819], [6.416, 3.475, 11.612], [9.201, 5.213, 8.145], [3.494, 5.291, 13.836], [5.373, 5.348, 10.169], [3.167, 1.871, 7.596], [7.318, 8.254, 6.262], [9.355, 2.389, 23.013], [8.0, 9.392, 24.474], [2.749, 5.888, 24.484], [8.0, 5.888, 24.475], [9.368, 5.887, 23.006], [6.698, 4.136, 24.112], [9.368, 9.39, 23.005], [9.341, 5.786, 20.963], [6.952, 0.613, 19.276], [4.937, 7.944, 16.328], [1.453, 7.638, 24.113], [6.705, 7.639, 24.105], [3.686, 6.032, 20.86], [7.941, 0.652, 22.523], [5.55, 2.391, 24.541], [3.601, 9.259, 16.927], [9.494, 7.46, 19.937], [2.692, 4.131, 22.532], [1.059, 7.161, 19.721], [1.445, 0.64, 24.12], [3.744, 0.132, 18.367], [4.193, 9.359, 20.838], [9.658, 2.318, 20.839], [3.836, 2.365, 20.837], [1.089, 4.573, 15.662], [0.298, 2.389, 24.543], [5.22, 4.136, 22.728], [7.837, 1.914, 18.174], [3.111, 4.183, 20.347], [4.116, 5.889, 23.011], [-0.028, 4.136, 22.73], [5.56, 5.894, 24.533], [6.46, 5.477, 17.557], [7.64, 7.617, 19.35], [2.704, 7.641, 22.529], [5.219, 0.643, 22.729], [4.103, 2.39, 23.02], [2.236, 2.931, 16.662], [2.753, 7.842, 20.406], [9.637, 3.053, 18.123], [5.561, 9.387, 24.535], [3.165, 6.874, 13.723], [5.23, 7.64, 22.717], [8.102, 1.054, 16.314], [6.698, 0.642, 24.112], [1.484, 1.475, 19.282], [4.115, 9.39, 23.013], [3.129, 0.573, 20.153], [2.741, 2.392, 24.501], [9.774, 4.182, 19.814], [7.942, 4.13, 22.524], [9.246, 9.85, 16.871], [0.308, 5.892, 24.537], [2.224, 5.487, 17.093], [2.749, 9.392, 24.485], [9.611, 0.564, 18.523], [-0.028, 0.643, 22.73], [2.69, 0.652, 22.534], [0.675, 1.957, 17.374], [9.329, 9.373, 20.828], [1.447, 4.136, 24.12], [7.992, 2.391, 24.492], [1.83, 8.522, 16.288], [-0.018, 7.639, 22.72], [7.419, 3.709, 19.338], [7.955, 7.641, 22.519], [-0.039, 0.535, 20.34], [1.117, 7.071, 17.609], [7.568, 8.819, 16.956], [0.308, 9.386, 24.536], [0.444, 0.449, 16.122], [-0.138, 3.042, 15.645], [9.477, 1.45, 14.453], [4.311, 2.32, 15.789], [1.269, 4.213, 19.813], [8.214, 6.716, 17.06], [0.685, 8.654, 14.166], [4.37, 4.849, 15.137], [0.801, 7.351, 11.972], [4.588, -0.003, 15.748], [2.056, 4.525, 13.977], [6.738, 9.349, 20.504], [9.97, 8.302, 17.95], [9.185, 9.474, 14.869], [4.589, 4.348, 18.85], [3.223, 7.69, 18.403], [6.158, 2.851, 17.352], [4.368, 6.033, 17.037], [3.016, 7.797, 11.812], [1.612, 9.709, 20.476], [0.064, 6.345, 15.897], [6.478, 9.222, 15.055]]}, "run_times": ["melt and quench of 2 cells with the learned potential PET-MAD, 64 runs (164 atoms): 2,555 to 6,030 s each on 4 vCPUs (AMD EPYC, Intel Xeon).", "r²SCAN relaxation, 128 runs (164 atoms): 91 to 1,056 s each on 16 vCPUs (AMD EPYC, Intel Xeon).", "HSE06 single point, 4 runs (164 atoms): 394 to 1,043 s each on 16 vCPUs (AMD EPYC, Intel Xeon)."]}